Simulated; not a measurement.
{"step": "CCHCHCO* → CHCHC* + CO*", "face": "Pt(111)", "about": "Part of a network of reactions for the thermal atomic layer deposition of Pt on itself. The slab was cut from the crystal at rev-vdW-DF2's lattice (a = 3.954 Å), and is 6.8 Å thick, with its lowest 50% of atoms held. In rev-vdW-DF2's tests of this slab with Cl, CO and an adatom, a finer k-mesh than the energies' moved an energy of adsorption by up to 0.02 eV (1.5%), a wider cell (where the site was the same) by 0.03 eV (1.7%), and more held layers by 0.04 eV (2.7%), where the percentages are of those energies' mean size.", "method": "Plane-wave PAW DFT in our DFT code. rev-vdW-DF2 made the structures and vibrations, from starts that learned potentials proposed, and r²SCAN+rVV10, optB88-vdW and RPBE are single points on those structures. optB88-vdW is close kin to rev-vdW-DF2, so their agreement shows little, and RPBE has no dispersion, so it binds large fragments too weakly. A star marks what is adsorbed. Each fragment is alone in its cell on a clean face, where a film that grows is crowded and rough. Energies are electronic, with no zero-point energy unless they say so. The slab is Pt76, with its lowest 38 atoms held, in a cell of 1.29 nm² by 22.5 Å, with a dipole correction. Its k-mesh is 2×2 shifted for structures and 3×3 shifted for energies, which are extrapolated from a Gaussian smearing of 0.2 eV. Each energy had a search for lower electronic states. rev-vdW-DF2's also tested for a magnet, and the other methods have spin only where it found one. Wavenumbers are with the slab held still, so by the reduced mass the stretch of a bond to one of its atoms is too low, by up to about half where that atom is much the lighter. Reactants and products are each at their lowest found, and apart, from runs that aren't among those timed here. Atoms count as bonded within 1.22 times the sum of their covalent radii plus 0.1 Å, and hollows of different stacking aren't told apart.", "search": "The learned potential PET-MAD began 18 scans and 40 guesses with the bonds half made, and refined the lowest, which it also tried at 24 other places. Another learned potential climbed from 32 copies of the lowest tops. DFT tried 2 of the lowest paths, and a lower one may exist. Moves between sites and conformers are taken to be faster than the step. One calculator jumped between all these structures, which is the likely cause of any warning on its trajectory's energy.", "known_errors": ["Against 15 barriers of small molecules on Ru, Rh, Ir and NiAl, derived from measurements (three are those of functionals that match molecular beams, one of them RPBE), the mean absolute error was 0.41 eV (46% of the mean size) in rev-vdW-DF2, 0.50 (55%) in r²SCAN+rVV10, 0.35 (39%) in optB88-vdW and 0.16 (18%) in RPBE. On average rev-vdW-DF2 put the 7 from the gas 0.56 eV (77%) too low, the 5 splittings on the surface 0.29 eV (31%) too low and the 3 recombinations 0.28 eV (22%) too high. In rev-vdW-DF2, 29 differences between them of over 0.2 eV (0.87 on average) were 58% off, and 86% had the right sign. So rev-vdW-DF2 missed our pass mark (0.2 eV and 25%, with differences under 50% off and 85% right in sign). RPBE met it. Trends between faces are barely tested. No measured case had a halogen, a precursor or a large ligand, or was on Mo or a silicide.", "A random 162 steps were searched again on PET-MAD alone, about three times as hard and from another seed. In rev-vdW-DF2 its top was over 0.1 eV lower (about 14% of a typical barrier) in 24, and that much higher in 11. Only 10 of the lower ones were converged saddles that lead to the products, and those were at most 0.5 eV lower.", "As a test of the program alone, VASP made r²SCAN+rVV10 single points on the same structures for 1099 steps of smaller fragments without spin. Its barriers differed from our DFT code's by a mean 0.004 eV (0.6% of their mean size), and by at most 0.03."], "outcome": "The top is a saddle that was converged on DFT's forces, with a negative curvature along its mode. DFT relaxations from its two sides gave the structures before and after it. Those could stop at 0.05 eV/Å, so either may be a shelf and no true minimum.", "top_above_the_reactants_eV": {"rev-vdW-DF2": 0.82, "r²SCAN+rVV10": 0.72, "optB88-vdW": 0.94, "RPBE": 1.04, "range": "0.32 eV, 36% of their mean size (0.22 eV without RPBE)"}, "reaction_energy_eV": {"rev-vdW-DF2": -0.48, "r²SCAN+rVV10": -0.74, "optB88-vdW": -0.28, "RPBE": -0.19, "range": "0.55 eV, 130% of their mean size (0.46 eV without RPBE)", "signs": "agree"}, "rates": {"about": "By transition-state theory, at kT/h over the highest in free energy of the top and the two sides, with no tunnelling, diffusion or count of equivalent paths. Where two fragments meet, a constant is per site, and is to be multiplied by both coverages. The adsorbate's atoms vibrate harmonically on a rigid slab, with imaginary modes and those under 50 cm⁻¹ raised to that, which understates the entropy of what is loosely bound.", "°C": [200, 300, 400], "forward": {"rev-vdW-DF2_zero_point_change_to_the_top_eV": -0.1, "rev-vdW-DF2_prefactor_over_the_top_at_300_°C_per_s": "5.2e+12", "log10_rate_constant_per_s": {"rev-vdW-DF2": [4.9, 6.4, 7.4], "r²SCAN+rVV10": [6.0, 7.2, 8.1], "optB88-vdW": [3.6, 5.3, 6.4], "RPBE": [2.6, 4.4, 5.7], "range": [3.4, 2.8, 2.4], "range_without_RPBE": [2.4, 1.9, 1.7]}}, "backward": {"rev-vdW-DF2_zero_point_change_to_the_top_eV": -0.02, "rev-vdW-DF2_prefactor_over_the_top_at_300_°C_per_s": "1.1e+13", "log10_rate_constant_per_s": {"rev-vdW-DF2": [-0.5, 1.9, 3.5], "r²SCAN+rVV10": [-2.3, 0.4, 2.3], "optB88-vdW": [0.2, 2.5, 4.1], "RPBE": [0.1, 2.4, 4.0], "range": [2.5, 2.1, 1.8], "range_without_RPBE": [2.5, 2.1, 1.8]}}}, "in_rev-vdW-DF2": {"apart": {"CCHCHCO*": "C to 3 Pt; C to 1 Pt", "CHCHC*": "C to 3 Pt; C to 1 Pt; C to 2 Pt", "CO*": "C to 3 Pt"}, "along_the_path": {"before": {"eV_against_the_top_on_the_structures_mesh": -0.77, "parting_C4–C6_Å": 1.52, "bonded": "C to 3 Pt; C to 1 Pt (×3)"}, "top": {"eV_against_the_top_on_the_structures_mesh": 0.0, "parting_C4–C6_Å": 2.1, "bonded": "C to 3 Pt; C to 1 Pt (×3)"}, "after": {"eV_against_the_top_on_the_structures_mesh": -0.83, "parting_C4–C6_Å": 3.14, "bonded": "C to 3 Pt; C to 1 Pt (×2); C to 2 Pt"}}, "at_the_top": {"bonds_to_the_slab_Å": {"C1–Pt(s)": [1.97, 2.0, 2.1], "C2–Pt(s)": [2.2], "C4–Pt(s)": [2.0], "C6–Pt(s)": [1.93]}, "own_bonds_Å": {"C1–C2": 1.45, "C2–H3": 1.1, "C2–C4": 1.47, "C4–H5": 1.1, "C6–O7": 1.17}, "bader_charge_e": -0.26, "bader_charges_e": {"C1": -0.24, "C2": -0.03, "H3": 0.09, "C4": -0.1, "H5": 0.1, "C6": 1.0, "O7": -1.07}, "work_function_eV": {"clean": 5.95, "with_it": 5.57}, "d_band_centre_of_the_bonded_atoms_when_clean_eV": -2.18, "largest_move_of_a_slab_atom_Å": 0.22, "wavenumbers_cm-1": "562i 53 139 275 296 342 395 419 452 477 564 652 758 830 977 1073 1124 1253 1886 3003 3019", "structure_Å": "C1 0.00 0.00 1.11; C2 -0.37 1.09 1.98; H3 -1.08 0.92 2.80; C4 0.42 2.32 1.94; H5 0.89 2.72 2.85; C6 -1.13 3.73 2.07; O7 -1.44 3.98 3.17; Pt(s) -0.73 -1.63 0.21; Pt(s) -1.21 1.27 -0.04; Pt(s) 1.65 0.01 0.04; Pt(s) 1.25 2.79 0.19; Pt(s) -1.42 4.04 0.19"}}, "run_times": ["a search for a fragment's poses with the learned potential PET-MAD (83 atoms): 783 s on 16 vCPUs (AMD EPYC).", "a search for a step's saddles with the learned potential PET-MAD (83 atoms): 863 s on 16 vCPUs (AMD EPYC).", "rev-vdW-DF2 search for a saddle and its ends in our DFT code, with the learned potential PET-MAD choosing the steps (83 atoms): 1,325 s on 16 vCPUs (Intel Xeon).", "rev-vdW-DF2 relaxation of a slab in our DFT code (76 atoms): 85 s on 16 vCPUs (Intel Xeon).", "rev-vdW-DF2 single point on a slab in our DFT code, with a search for lower electronic states, 3 runs (76 to 83 atoms): 46 to 497 s each on 16 vCPUs (AMD EPYC, Intel Xeon).", "r²SCAN+rVV10 single point on a slab in our DFT code, with a search for lower electronic states, 2 runs (76 to 83 atoms): 195 to 208 s each on 16 vCPUs (AMD EPYC).", "optB88-vdW single point on a slab in our DFT code, with a search for lower electronic states, 2 runs (76 to 83 atoms): 71 to 92 s each on 16 vCPUs (AMD EPYC, Intel Xeon).", "RPBE single point on a slab in our DFT code, with a search for lower electronic states, 2 runs (76 to 83 atoms): 78 to 119 s each on 16 vCPUs (AMD EPYC, Intel Xeon).", "searches for saddles and their ends with a learned potential, and not DFT (83 atoms): 21 s on one shared H100.", "rev-vdW-DF2 force constants of an adsorbate by finite differences in our DFT code, 2 runs (83 atoms): 507 to 1,565 s each on 16 vCPUs (AMD EPYC, Intel Xeon)."]}